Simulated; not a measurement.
{"formula": "C12H8MnN8", "space_group": "P2_1", "property": "Bader charges", "method": {"name": "r²SCAN+rVV10, with Bader's analysis of the density", "program": "our DFT code", "known_error": "In our tests on over 100 crystals, our DFT code's and VASP's mean charges of an element differed by 0.01 e in the median, and by about 0.3 e at most, in perchlorates, where our DFT code's match a calculation with all the electrons."}, "notes": ["Sites are numbered by element in the order of the structure's list, and are given only where an element's atoms differ by 0.05 e or more.", "A Bader charge is not an oxidation state: in a salt it's usually smaller, and in an alloy it also counts how the atoms share the space.", "Our own script averages the atoms' charges, and gives any maximum of the density on a bond between two like atoms of a non-metal or metalloid to those atoms.", "The remaining notes are on the crystal's structure and ground state.", "r²SCAN makes azides too stable beside N₂. So an azide can seem stable though the real one would release energy by giving off N₂.", "Without a U, the gap in r²SCAN+rVV10 of a compound with moments on an open d shell can be several times too narrow.", "r²SCAN+rVV10 can choose the wrong magnetic order, or give one to a crystal that really has none."], "values": {"mean_charges_e": {"Mn": 1.54, "C": 0.34, "N": -0.79, "H": 0.09}, "charges_of_unlike_sites_e": {"C1": 1.04, "C2": 0.53, "C3": -0.02, "C4": 1.04, "C5": -0.05, "C6": 0.54, "C7": 0.55, "C8": -0.01, "C9": -0.02, "C10": 0.56, "C11": -0.04, "C12": -0.01, "N1": -0.79, "N2": -1.26, "N3": -0.79, "N4": -1.35, "N5": -1.34, "N6": -0.29, "N7": -0.3, "N8": -0.22, "H1": 0.08, "H2": 0.11, "H3": 0.08, "H4": 0.1, "H5": 0.08, "H6": 0.12, "H7": 0.06, "H8": 0.07}, "mean_basin_volumes_Å3": {"Mn": 10.7, "C": 10.0, "N": 14.2, "H": 6.5}}, "structure": {"cell": {"a": 8.477, "b": 6.521, "c": 11.744, "beta": 111.3}, "sites": [["Mn", "2a", 0.2098, -0.003, 0.0222], ["C", "2a", 0.0094, 0.1341, 0.7673], ["C", "2a", 0.0959, 0.9554, 0.7445], ["C", "2a", 0.1057, 0.9123, 0.6312], ["C", "2a", 0.1282, 0.9022, 0.2449], ["C", "2a", 0.1883, 0.7352, 0.618], ["C", "2a", 0.2258, 0.0896, 0.2834], ["C", "2a", 0.2391, 0.6578, 0.827], ["C", "2a", 0.2537, 0.6035, 0.7169], ["C", "2a", 0.2775, 0.1661, 0.4021], ["C", "2a", 0.3435, 0.365, 0.2198], ["C", "2a", 0.3646, 0.3509, 0.4279], ["C", "2a", 0.3964, 0.4538, 0.335], ["N", "2a", 0.0086, 0.1679, 0.8801], ["N", "2a", 0.0751, 0.777, 0.3143], ["N", "2a", 0.0791, 0.8416, 0.1276], ["N", "2a", 0.1654, 0.8311, 0.842], ["N", "2a", 0.2614, 0.1867, 0.1943], ["N", "2a", 0.3817, 0.2097, 0.9818], ["N", "2a", 0.425, 0.7921, 0.1122], ["N", "2a", 0.4772, 0.2485, 0.9339], ["H", "2a", 0.0479, 1.0157, 0.5553], ["H", "2a", 0.1977, 0.7025, 0.5301], ["H", "2a", 0.2479, 0.0812, 0.471], ["H", "2a", 0.2865, 0.5587, 0.9063], ["H", "2a", 0.317, 0.4618, 0.7111], ["H", "2a", 0.3675, 0.4388, 0.1451], ["H", "2a", 0.4065, 0.4152, 0.5194], ["H", "2a", 0.46, 0.6008, 0.3494]], "relaxed_in": "r²SCAN+rVV10", "starting_structure": "a measured one from the Crystallography Open Database"}, "ground_state": {"method": "r²SCAN+rVV10", "program": "our DFT code", "energy_above_hull_meV_per_atom": 234, "magnetic_order": "antiferromagnetic"}, "notes_on_the_results": {"notes": ["The basins leave out 2% of the cell, where the density is under 0.001 electrons per bohr³.", "The remaining notes are on the crystal's structure and ground state.", "Its volume ends 5% smaller than in the measured structure from which it began. The calculation leaves out thermal and zero-point expansion."]}, "run_times": {"this_property": ["Our DFT code, r²SCAN+rVV10 single point with Bader charges (58 atoms, 72 k-points, spin-polarised): 3.5 min on 16 vCPUs (AMD EPYC)."]}}